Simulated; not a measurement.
{"material": "amorphous Al₆₉La₂₆Si₅ oxide", "family": "amorphous high-κ oxides", "design": {"base": "Al", "second": "La", "second_percent": 26, "third": "Si", "third_percent": 5, "fourth": null, "fourth_percent": 0, "nitrogen": 0}, "nominal_atomic_percent": {"Al": 27.33, "La": 10.3, "O": 60.4, "Si": 1.98}, "method": "One cell of this glass, which learned potentials quenched from the melt and DFT then relaxed. One cell's values scatter about the glass's. Springs kept the hot anions from pairing. So fast a quench leaves more disorder than a real glass has, and the composition may really crystallise or unmix. VASP then calculated the cells in r²SCAN+rVV10 at one k-point, without spin. A cell counts as relaxed if no force is over 0.15 eV/Å. A learned potential proposes how the ions follow a strain or a field, and directions in which it slides are pinned. That can leave one cell's modulus a fifth too high. The moduli are Voigt's averages, an upper bound. Neighbours are counted within 1.32 times the cation's usual distance to its three nearest anions, and their means are over the cations. The mean bond length averages each kind of bond's median. The formation energy is from the elements' crystals and molecules, whose runs had their own cutoff and k-meshes, with no correction. The electrons' responses are plain r²SCAN's. The spectrum is of independent electrons on a finer mesh, with the empty bands raised by HSE06's shift. Tauc's line is fitted where α is 30,000 to 200,000 per cm, and no gap is given where it ends well below the cells' lowest transitions. The index is at 633 nm, from ε∞ in a finite field, with that spectrum's dispersion.", "check_against_measurements": {"summary": "Against measurements on dense films and bulk glasses of oxides and oxynitrides, this method's mean error, and its root-mean-square error in a change, were: density 1% low and 5% (45 cases); Young's modulus 18% low and 21% (29 cases); index 1% high and 3% (34 cases); dielectric constant κ 3% low and 37% (76 cases); Tauc gap 13% low and 23% (31 cases, and 1 with no value). Over amorphous materials of all sorts, they were 1% high and 2% for 50 bond lengths, and 1% high and 13% for 53 coordination numbers. No formation energy or thermal conductivity was compared.", "properties": {"density": {"bar": "met", "least_change_taken_as_resolved": "12%"}, "Young's modulus": {"bar": "missed, with an error in a change of 21% (23% among films), against a bar of 11% and 64% for predicting no change", "least_change_taken_as_resolved": "26%"}, "refractive index": {"bar": "missed, with an error in a change of 4.1% among films, against a bar of 3.5% and 19% for predicting no change", "least_change_taken_as_resolved": "7%"}, "dielectric constant κ": {"bar": "missed, with an error in a change of 37% (45% among films), against a bar of 15% and 90% for predicting no change", "least_change_taken_as_resolved": "57%"}, "Tauc gap": {"bar": "missed, with an error in a change of 23%, against a bar of 9% and 39% for predicting no change", "least_change_taken_as_resolved": "26%"}, "mean bond length": {"bar": "missed, with an error in a change of 2.7% among films, against a bar of 2% and 22% for predicting no change", "least_change_taken_as_resolved": "4%"}, "mean coordination number": {"bar": "missed, with an error in a change of 13% (15% among films), against a bar of 10% and 69% for predicting no change", "least_change_taken_as_resolved": "17%"}}}, "atoms_in_the_cell": {"Al": 27, "La": 11, "O": 61, "Si": 2}, "density_g_per_cm3": 4.271, "youngs_modulus_gpa": 99.99, "mean_coordination": 5.15, "mean_bond_length_angstrom": 2.069, "formation_energy_ev_per_atom": -3.366, "static_dielectric_constant": 15.529, "refractive_index": 1.798, "tauc_gap_ev": 6.084, "bulk_modulus_gpa": 88.57, "shear_modulus_gpa": 38.11, "electronic_dielectric_constant": 3.175, "hse06_gap_between_levels_at_gamma_ev": 5.017, "failures": [], "structure_from_the_learned_potential": {"cubic_cell_side_angstrom": 10.854, "positions_angstrom": {"Al": [[2.185, 4.568, 2.801], [0.894, 0.289, 6.427], [9.866, 0.388, 4.239], [8.718, 5.714, 9.68], [4.662, 8.072, 1.404], [1.599, 7.203, 1.264], [5.107, 4.178, 7.144], [10.474, 3.209, 7.757], [5.867, 9.594, 3.793], [7.413, 8.134, 0.355], [0.729, 6.046, 8.273], [8.755, 10.349, 6.937], [8.131, 4.92, 6.583], [3.273, 9.716, 7.437], [0.271, 2.658, 3.627], [9.777, 8.23, 2.599], [5.917, 10.829, 6.706], [2.097, 4.281, 6.03], [3.418, 6.658, 7.258], [7.424, 3.945, 1.262], [5.17, 10.047, 9.918], [2.265, 1.907, 1.214], [10.158, 0.868, 8.757], [10.131, 5.781, 4.034], [2.878, 7.932, 9.801], [8.18, 7.784, 5.124], [1.035, 9.836, 10.154]], "La": [[8.743, 0.124, 1.207], [5.996, 5.948, 3.574], [3.449, 1.806, 8.617], [7.585, 2.58, 4.795], [6.493, 7.583, 8.071], [5.491, 1.619, 1.603], [7.309, 2.55, 8.897], [2.564, 7.801, 4.346], [3.672, 1.639, 4.737], [10.775, 3.89, 0.462], [3.839, 4.705, 10.832]], "O": [[8.885, 3.243, 7.025], [1.112, 9.312, 5.733], [9.384, 8.804, 5.893], [6.188, 7.251, 1.306], [2.14, 8.923, 2.172], [0.17, 4.486, 3.092], [10.469, 5.516, 9.48], [1.218, 8.15, 10.641], [5.156, 10.532, 5.125], [10.441, 10.75, 10.201], [2.291, 9.522, 8.909], [5.46, 2.393, 3.791], [3.636, 8.25, 6.61], [6.038, 1.708, 6.882], [6.452, 4.352, 5.993], [8.581, 4.823, 0.326], [7.977, 7.263, 9.819], [2.585, 5.93, 5.95], [4.572, 8.515, 3.109], [2.675, 0.334, 6.678], [0.304, 7.176, 2.446], [3.375, 7.152, 0.584], [9.474, 1.908, 3.389], [9.172, 4.781, 5.107], [3.18, 3.258, 2.018], [0.174, 7.511, 7.589], [9.987, 2.621, 9.395], [7.71, 2.226, 0.781], [8.643, 0.46, 5.465], [4.586, 8.298, 9.455], [8.435, 0.643, 8.35], [3.221, 0.658, 2.397], [4.973, 0.97, 10.2], [4.907, 5.894, 7.541], [8.841, 8.598, 1.197], [0.63, 1.752, 7.589], [6.681, 10.649, 2.621], [7.803, 6.668, 6.37], [0.727, 2.14, 1.965], [9.921, 9.913, 3.131], [3.378, 5.816, 3.268], [3.55, 3.412, 6.573], [7.764, 5.03, 8.396], [2.294, 2.758, 10.468], [10.487, 10.415, 7.492], [5.731, 4.034, 0.839], [6.673, 8.195, 4.438], [1.831, 3.463, 4.468], [4.791, 10.406, 8.06], [1.704, 5.353, 1.125], [5.001, 3.543, 8.808], [6.785, 9.634, 10.509], [4.254, 9.7, 0.752], [7.142, 9.599, 7.002], [0.566, 1.074, 4.818], [2.443, 6.477, 8.766], [1.988, 0.085, 0.39], [7.398, 4.39, 2.94], [8.887, 7.076, 3.642], [0.248, 6.95, 5.058], [0.822, 4.483, 7.316]], "Si": [[0.021, 8.161, 6.139], [2.882, 10.179, 1.531]]}}, "structure_relaxed_by_dft": {"cubic_cell_side_angstrom": 10.854, "positions_angstrom": {"Al": [[2.181, 4.566, 2.779], [0.888, 0.284, 6.438], [9.878, 0.384, 4.244], [8.746, 5.72, 9.69], [4.648, 8.067, 1.413], [1.603, 7.191, 1.25], [5.097, 4.183, 7.146], [10.473, 3.207, 7.757], [5.855, 9.62, 3.781], [7.419, 8.136, 0.366], [0.742, 6.039, 8.27], [8.748, 10.332, 6.95], [8.133, 4.915, 6.587], [3.278, 9.714, 7.435], [0.26, 2.668, 3.627], [9.794, 8.22, 2.615], [5.91, 10.822, 6.715], [2.099, 4.287, 6.015], [3.428, 6.675, 7.235], [7.438, 3.961, 1.279], [5.169, 10.041, 9.914], [2.262, 1.899, 1.197], [10.147, 0.859, 8.765], [10.138, 5.766, 4.052], [2.88, 7.927, 9.792], [8.16, 7.788, 5.106], [1.027, 9.831, 10.145]], "La": [[8.747, 0.123, 1.227], [6.003, 5.925, 3.559], [3.441, 1.792, 8.625], [7.583, 2.552, 4.828], [6.526, 7.56, 8.084], [5.484, 1.658, 1.613], [7.308, 2.547, 8.902], [2.526, 7.813, 4.326], [3.654, 1.643, 4.74], [10.768, 3.868, 0.462], [3.84, 4.711, 10.822]], "O": [[8.869, 3.227, 7.047], [1.088, 9.321, 5.737], [9.36, 8.78, 5.917], [6.182, 7.258, 1.306], [2.133, 8.924, 2.15], [0.158, 4.486, 3.082], [10.487, 5.497, 9.478], [1.223, 8.144, 10.63], [5.157, 10.55, 5.127], [10.44, 10.76, 10.221], [2.293, 9.529, 8.904], [5.45, 2.399, 3.811], [3.626, 8.265, 6.574], [6.054, 1.698, 6.908], [6.463, 4.314, 6.023], [8.592, 4.831, 0.333], [8.01, 7.269, 9.839], [2.6, 5.93, 5.931], [4.54, 8.583, 3.095], [2.672, 0.332, 6.676], [0.331, 7.179, 2.456], [3.379, 7.143, 0.569], [9.469, 1.892, 3.382], [9.222, 4.757, 5.151], [3.185, 3.258, 1.991], [0.157, 7.503, 7.601], [9.976, 2.615, 9.398], [7.717, 2.244, 0.791], [8.659, 0.446, 5.476], [4.581, 8.289, 9.407], [8.423, 0.624, 8.365], [3.232, 0.659, 2.386], [4.959, 0.967, 10.217], [4.914, 5.9, 7.526], [8.833, 8.601, 1.232], [0.617, 1.739, 7.599], [6.684, 10.691, 2.623], [7.733, 6.64, 6.303], [0.736, 2.145, 1.972], [9.938, 9.901, 3.148], [3.35, 5.845, 3.226], [3.553, 3.41, 6.558], [7.782, 5.066, 8.393], [2.29, 2.761, 10.453], [10.48, 10.401, 7.506], [5.74, 4.081, 0.881], [6.684, 8.214, 4.371], [1.832, 3.47, 4.453], [4.781, 10.424, 8.069], [1.692, 5.344, 1.099], [4.985, 3.553, 8.815], [6.776, 9.62, 10.513], [4.233, 9.674, 0.709], [7.13, 9.583, 6.999], [0.568, 1.091, 4.83], [2.447, 6.483, 8.742], [1.991, 0.097, 0.376], [7.439, 4.39, 2.963], [8.908, 7.061, 3.654], [0.252, 6.946, 5.068], [0.833, 4.472, 7.311]], "Si": [[0.007, 8.156, 6.15], [2.887, 10.179, 1.515]]}}, "run_times": ["melt and quench on the learned potential PET-MAD-S 1.6 (with VASP's single points, to correct its pressure), 6 runs (101 atoms): 7,630 to 7,749 s each on 4 vCPUs (AMD EPYC).", "r²SCAN+rVV10 relaxation in VASP, 6 runs (101 atoms): 283 to 1,018 s each on 16 vCPUs (AMD EPYC, Intel Xeon).", "r²SCAN response to a field in VASP, 4 runs (101 atoms): 1,246 to 2,435 s each on 16 vCPUs (AMD EPYC, Intel Xeon).", "r²SCAN+rVV10 force constants in VASP, 4 runs (101 atoms): 632 to 1,059 s each on 16 vCPUs (AMD EPYC, Intel Xeon).", "r²SCAN+rVV10 elastic constants in VASP, 6 runs (101 atoms): 897 to 1,578 s each on 16 vCPUs (AMD EPYC, Intel Xeon).", "HSE06 levels in VASP, 4 runs (101 atoms): 150 to 358 s each on 16 vCPUs (AMD EPYC, Intel Xeon).", "r²SCAN optical spectrum in VASP, 4 runs (101 atoms): 541 to 839 s each on 16 vCPUs (AMD EPYC)."]}